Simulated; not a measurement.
{"formula": "Ti3MnRu4", "space_group": "P4/mmm", "property": "magnetic ground state among collinear orders", "method": {"name": "r²SCAN", "program": "dft", "known_error": "On metals of V to Ni other than oxides and halides in our tests, it told rightly whether a magnet has a net moment or is an antiferromagnet in 82 of 96, made strong magnets' net moments 14% too large on average, and gave moments to 13 of 22 that have no magnetic order. Its competing phases and elements may have used any of our builds. Put on one zero, their energies agreed within 0.13 meV per atom in nine of ten, but about one magnetic run in fifty ended in another state."}, "notes": ["The moments are spins alone, and a site's is that within a sphere whose radius is about 0.4 of its atom's shortest bond.", "A label such as Ru2 counts that element's sites, in the structure's order.", "Plain r²SCAN's moments in the antiferromagnetic metals that we tested were about right where the measured ones are large, but 1 to 2 μB too high where those are about 2 μB or less. Plain r²SCAN also gives moments, small or large, to many metals that have no magnetic order."], "caution": "Some of these results are doubtful; see the notes after them.", "values": {"magnetic_order": "antiferromagnetic", "kind_of_order_is_decided_in_this_method": true, "net_moment_μB_per_formula_unit": 0.0, "site_moments_μB": {"Mn": [3.77, -3.77], "Ru2": [0.07, -0.07]}, "list_of_orders": [{"order": "the ground state's order (spins opposed in half of the Mn–Mn pairs at 3.07 Å, half at 4.33 Å and none at 12.16 Å)", "energy_meV_per_magnetic_atom": -31}, {"order": "spins opposed in none of the Mn–Mn pairs at 3.07 Å, none at 4.33 Å and all at 12.16 Å", "energy_meV_per_magnetic_atom": -11.8}, {"order": "parallel spins", "energy_meV_per_magnetic_atom": 0}, {"order": "spins opposed in half of the Mn–Mn pairs at 3.07 Å, all at 4.33 Å and all at 12.16 Å", "energy_meV_per_magnetic_atom": 38}, {"order": "spins opposed in all of the Mn–Mn pairs at 3.07 Å, none at 4.33 Å and all at 12.16 Å", "energy_meV_per_magnetic_atom": 85}]}, "structure": {"cell": {"a": 3.063, "c": 12.171}, "sites": [["Ti", "1a", 0, 0, 0], ["Ti", "2g", 0, 0, 0.2544], ["Mn", "1b", 0, 0, 0.5], ["Ru", "2h", 0.5, 0.5, 0.1248], ["Ru", "2h", 0.5, 0.5, 0.3722]], "relaxed_in": "r²SCAN", "starting_structure": "a calculated one from the Alexandria database"}, "ground_state": {"method": "r²SCAN", "program": "dft", "energy_above_hull_meV_per_atom": 10}, "notes_on_the_results": {"notes": ["By their coarse meshes of k-points, the list's energies can be several meV off.", "Spins are opposed in half of the Mn–Mn pairs at 3.06 Å and in half at 4.33 Å. The spins form (110) layers 2.2 Å apart, two up and two down.", "This is the lowest state found from seven collinear starts. The list's distances and energies, per Mn, are from rougher runs with fewer k-points, on the structure relaxed from parallel spins. With the two compared states relaxed and with the full k-points, this state lies 41 meV per Mn below parallel spins. The list leaves out further states, from +42 up.", "By our own fit to the orders' energies, the couplings compete. So a non-collinear order, which this search leaves out, may be lower.", "In its magnetic order, a distortion shifts atoms by up to 0.02 Å, which is averaged out in the structure that is given."]}}